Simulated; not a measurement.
{"formula": "FeNb2S4", "space_group": "P-3m1", "property": "magnetic ordering temperature, exchange couplings and magnons", "method": {"name": "r²SCAN linear response, with a classical Monte Carlo", "program": "The DFT code and UppASD 6.0.2"}, "notes": ["These values belong to the calculated collinear order, which may well not be the real one, and another order would have others.", "The spins are turned slightly, with all the electrons free to relax, and the energy is mapped on E = −Σ J e·e over pairs of unit vectors, so a positive J favours parallel spins.", "The Curie–Weiss temperature is much rougher than an ordering temperature, and can have the wrong sign where couplings compete.", "A coupling's neighbours are the number of such pairs that an atom of its first site has, on average.", "An element's sites are numbered as they come in the structure.", "The remaining notes are on the crystal's structure and ground state.", "Without a U, r²SCAN+rVV10 can turn an insulating sulfide or selenide with moments into a metal, as r²SCAN did GaV₄S₈ in our tests, though most such metals had no gap in HSE06 either.", "r²SCAN+rVV10 can give a metal moments that are too large, or that the real one lacks, and can choose the wrong order.", "r²SCAN puts the magnetic metals Cr, Fe and Co too low in energy beside many of their compounds, so this crystal's energy above the hull may be too high."], "caution": "Some of these results are doubtful; see the notes after them.", "structure": {"cell": {"a": 3.334, "c": 12.243}, "sites": [["Fe", "1a", 0, 0, 0], ["Nb", "2c", 0, 0, 0.2561], ["S", "2d", "1/3", "2/3", 0.1237], ["S", "2d", "1/3", "2/3", 0.3818]], "relaxed_in": "r²SCAN+rVV10", "starting_structure": "a calculated one from the Alexandria database"}, "values": {"neel_temperature_K": 87, "mean_field_temperature_K": 111, "curie_weiss_temperature_K": 79, "model_keeps_the_order": true, "magnon_bandwidth_meV": 23, "mean_spins_with_what_they_induce_μB": {"Fe": 3.49}, "chief_couplings": [{"pair": "Fe–Fe", "distance_Å": 3.33, "neighbours": 6, "spins": "parallel", "J_meV": 3.78}, {"pair": "Fe–Fe", "distance_Å": 5.78, "neighbours": 6, "spins": "parallel", "J_meV": -0.19}, {"pair": "Fe–Fe", "distance_Å": 6.67, "neighbours": 6, "spins": "parallel", "J_meV": 0.46}, {"pair": "Fe–Fe", "distance_Å": 8.82, "neighbours": 12, "spins": "parallel", "J_meV": -0.22}, {"pair": "Fe–Fe", "distance_Å": 11.55, "neighbours": 6, "spins": "parallel", "J_meV": 0.32}, {"pair": "Fe–Fe", "distance_Å": 12.69, "neighbours": 12, "spins": "opposed", "J_meV": -0.13}]}, "ground_state": {"method": "r²SCAN+rVV10", "program": "dft", "energy_above_hull_meV_per_atom": 80, "magnetic_order": "antiferromagnetic"}, "notes_on_the_results": {"notes": ["In this calculation it is a metal. The moment on S1 (0.11 μB) counts as induced, and not as a spin. Induced moments are by Hirshfeld's partitioning.", "All of one atom's couplings add up to: Fe +28.7 meV. In such a sum each counts as positive where it favours this order. The model fades them out between 12 and 24 Å, and each sum is of the faded ones, though the chief couplings are given whole. In the model, parallel spins lie 4.1 meV per spin above this order, with the structure held.", "In the model this order is stable against every small turn, so no spiral, canting or other order lies lower.", "The magnons are from linear spin-wave theory without anisotropy, and long waves travel at 4.3 km/s in the fastest direction. The long waves' speed in the slowest direction couldn't be settled. But the long waves depend too much on distant couplings for that to be given as a value. The higher magnons would be broadened by the electrons' spin flips.", "The response is on a k-mesh of 450 points, with a smearing of 0.1 eV.", "A metal's distant couplings converge slowly. In our test on 142 metals of up to 16 atoms, by the force theorem, a k-mesh 1.5 times as fine, with the couplings faded out by 36 Å, changed the mean-field temperature by a median 1%. It changed those stiffnesses and magnon speeds that we would give as values by a median 3%, and one in ten by over 14%, and it reversed the order's stability against small turns in 9 of the metals.", "The remaining notes are on the crystal's structure and ground state.", "Learned potentials relaxed some other structures of this formula and put them higher, and DFT didn't calculate them, so one may still be lower."]}, "run_times": {"this_property": ["r²SCAN single point (14 atoms, 144 k-points, spin-polarised, light settings): 12 s on 4 vCPUs (AMD EPYC).", "r²SCAN single point with exchange couplings (14 atoms, 450 k-points, spin-polarised): 8.5 min on 16 vCPUs (Intel Xeon).", "UppASD, classical Heisenberg Monte Carlo temperature scan with the model's ground state and spin waves (2 spins and 464 couplings per cell, supercells of some thousands of spins): 5.7 min on 2 vCPUs (AMD EPYC).", "Together these used 2.5 vCPU-hours."]}}